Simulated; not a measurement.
{"material": "amorphous Zr₂Al₂O₇", "defect": "interstitial Co", "method": "These results are calculated by density functional theory, in the hybrid HSE06 unless a key names another functional. The film is modelled by 6 periodic cells, with no surface, which were chosen from 8 for a low energy and a wide gap. First the learned potential PET-MAD-S 1.6 quenched them from the melt at about 60 K/ps, with springs to keep hot anions from pairing. r²SCAN then aged each by keeping whichever of over 100 local disturbances lowered it, and r²SCAN+rVV10 relaxed it to zero stress. Plain r²SCAN then relaxed its atoms once more. Each site is a random hollow of a cell. The film only relaxes about the defect, and isn't melted or annealed with it, so an impurity that was there during growth may be bonded otherwise. The search can move the defect by a bond or more, and to another place at each charge. Our plane-wave PAW DFT code relaxed each charge at fixed volume and spin, first in r²SCAN (500 eV) from distorted starts and from the neighbouring charges' structures, and then in HSE06 (450 eV) from the best of those, at Γ. Spin–orbit coupling and zero-point motion are left out. Charged cells have Kumagai and Oba's correction, and vertical levels that of Gake et al., both in our own code, with the film's dielectric constants from perturbation theory in r²SCAN, at Γ in one to three of its cells.", "known_error": "In our tests, mostly on vacancies, H and main-group guests in oxides and nitrides, a site's thermodynamic level in HSE06 moved by 0.05 eV in VASP at the same structures (root mean square), by 0.2 in a cell four times as large, and by 0.2 with 60% more starts, which moved a mean of six sites by 0.1. Most hardly moved, and a few by 1 eV or more. Those starts moved HSE06's vertical levels by 0.4 eV, and formation energies in both HSE06 and r²SCAN by 0.2, apart from two sites in Si₃N₄. Where we compared them, HSE06's gaps of such cells lay from about 1.5 eV under measured ones (SiO₂ and AlN) to about 1 over (Nb₂O₅), so whether a level near an edge is in a real film's gap isn't settled.", "check_against_measurements": "In HSE06, eleven vertical levels in amorphous oxides were 0.9 eV from measured absorption, photoemission and detrapping energies (root mean square), which misses our bar of 0.6, though an absorption also has the attraction that these leave out. The error in a change was 1.2 eV, against 2.1 for predicting none. HSE06's thermodynamic levels in two silicate glasses failed against redox potentials in melts: under 80% of pairs were in order, and changes were worse than predicting none. A melt compensates each charge and these cells don't, and the errors follow the defect's charge, by about 1 eV for each unit.", "definitions": "A level is the Fermi level at which two relaxed charges are equal in energy, whatever barrier lies between them. A vertical level keeps the atoms of its first charge, and has no attraction between electron and hole. Each method's edges are its own highest filled and lowest empty levels of the same cell with nothing added. They can be tail states, and they and the film's own traps can lie on the miscoordinated atoms that a fast quench leaves. U is the level at which a charge gains an electron less that at which it loses one. It is given only at sites where every carrier is on or beside the defect, and the spin on the Co changes in both steps with no bond between anions made or broken, so its mean needn't be the difference of the mean levels. A carrier counts as spread if under about half of it lies in a sphere of 15 atoms' volume. So small a cell can't hold a shallow, hydrogen-like state. A state with no unpaired electron is spin-restricted. Each method has its own state of each charge, which is the lowest that it found, except that one with a spread carrier has to be 0.7 eV lower to count, and one with a carrier trapped elsewhere 0.5 eV. Charges that weren't tried can be lower, as the film itself can trap further carriers. A bond is any contact within 0.45 Å of the covalent radii's sum that no third atom bridges at over 80°. Formation energies have the Fermi level at the method's own valence edge, and exchange atoms with fcc Co. They leave out what the glass itself gained, where undoing the defect shows a gain. If the Co held all the change, its formal valence would be the charge. An atom's spin or share is that in its Voronoi cell.", "charges_tried": ["+4", "+3", "+2", "+1", "0"], "site": "2 of 6", "place_angstrom": [1.62, 10.05, 4.62], "the_host_cells_atoms_by_number_of_bonds_in_r2scan": {"Al": {"4": 7, "5": 10, "6": 3}, "O": {"2": 1, "3": 44, "4": 24, "5": 1}, "Zr": {"5": 1, "6": 4, "7": 10, "8": 5}}, "structure_before_relaxing_made_from_the_r2scan_host": {"lattice_angstrom": [[10.906, -0.056, -0.169], [-0.057, 10.584, 0.031], [-0.17, 0.031, 10.558]], "positions_angstrom": {"Al1": [3.55, 3.93, 9.39], "Al2": [6.1, 5.06, 1.66], "Al3": [6.37, 8.73, 8.16], "Al4": [2.34, 6.41, 5.36], "Al5": [7.37, 2.56, -0.12], "Al6": [3.26, 8.27, 7.89], "Al7": [9.19, 10.02, 7.3], "Al8": [7.34, 7.09, 10.39], "Al9": [6.21, 3.18, 7.43], "Al10": [3.85, 9.82, 2.45], "Al11": [1.69, 1.82, 9.35], "Al12": [5.55, 7.2, 3.31], "Al13": [10.15, 10.46, 10.35], "Al14": [8.52, 5.2, 7.94], "Al15": [10.39, 1.71, 5.35], "Al16": [9.75, 10.48, 2.83], "Al17": [2.32, 9.44, 0.17], "Al18": [3.51, 9.02, 5.2], "Al19": [0.51, 7.87, 9.12], "Al20": [1.7, 11.08, 6.83], "O21": [8.63, 7.05, 11.61], "O22": [9.28, 9.27, 5.56], "O23": [7.06, 4.76, 7.01], "O24": [3.32, 0.02, 4.25], "O25": [10.43, 8.75, 7.73], "O26": [4.67, 5.93, 2.3], "O27": [8.99, 6.41, 6.73], "O28": [6.18, 1.02, -0.25], "O29": [7.41, 1.8, 1.68], "O30": [6.36, 7.21, 7.3], "O31": [5.49, 0.22, 2.3], "O32": [6.04, 6.27, 0.26], "O33": [1.94, 3.55, 8.69], "O34": [9.99, 4.17, 8.03], "O35": [9.24, 3.93, 2.27], "O36": [2.39, 9.46, 6.8], "O37": [4.09, 9.04, 0.71], "O38": [6.7, 1.2, 4.71], "O39": [6.93, 7.88, 4.49], "O40": [4.21, 8.38, 3.57], "O41": [0.64, 4.02, 0.69], "O42": [9.15, 10.62, 1.08], "O43": [0.5, 9.16, -0.08], "O44": [4.7, 9.33, 8.39], "O45": [0.96, 0.86, 5.25], "O46": [6.14, 3.69, 0.49], "O47": [4.06, 6.75, 8.67], "O48": [0.84, 3.34, 3.15], "O49": [7.54, 2.78, 8.6], "O50": [1.65, 8.02, 4.74], "O51": [10.92, 3.38, 5.59], "O52": [9.26, 1.2, 6.61], "O53": [9.32, 6.59, 4.29], "O54": [0.67, 1.4, 7.9], "O55": [0.88, 6.72, 7.64], "O56": [3.35, 5.02, 0.09], "O57": [2.49, 0.24, 9.57], "O58": [-0.05, 6.53, 10.08], "O59": [3.41, 3.38, 2.35], "O60": [6.54, 8.3, 1.95], "O61": [11.32, 0.77, 2.28], "O62": [11.07, 1.51, 10.19], "O63": [7.11, 5.95, 2.95], "O64": [2.27, 8.2, 9.41], "O65": [4.89, 4.11, 8.3], "O66": [5.38, 5.88, 4.95], "O67": [2.07, 9.42, 2.02], "O68": [2.35, 6.92, 1.37], "O69": [2.64, 5.55, 3.83], "O70": [3.66, 2.33, 10.12], "O71": [8.97, 2.99, 10.47], "O72": [9.2, 0.17, 8.93], "O73": [9.46, 1.5, 3.8], "O74": [3.62, 7.45, 6.23], "O75": [7.02, 8.71, 9.83], "O76": [3.27, 2.56, 4.76], "O77": [5.43, 3.31, 5.74], "O78": [3.28, 1.29, 7.22], "O79": [8.42, 4.11, 4.71], "O80": [0.2, 5.95, 2.46], "O81": [8.19, 5.76, 9.53], "O82": [10.3, 8.76, 2.85], "O83": [5.84, 3.52, 2.98], "O84": [8.05, 9.89, 3.18], "O85": [5.15, 9.82, 5.7], "O86": [5.7, 1.45, 7.48], "O87": [7.44, 9.72, 7.21], "O88": [2.92, 5.02, 6.4], "O89": [0.59, 5.84, 5.43], "O90": [3.26, 0.96, 1.84], "Zr91": [4.24, 4.26, 4.19], "Zr92": [4.08, 6.97, 0.2], "Zr93": [8.42, 7.77, 2.87], "Zr94": [4.92, 5.83, 7.11], "Zr95": [7.63, 2.58, 3.56], "Zr96": [2.12, 1.52, 3.42], "Zr97": [1.18, 7.86, 2.78], "Zr98": [10.49, 2.47, 1.46], "Zr99": [7.51, 5.91, 5.24], "Zr100": [4.69, 1.32, 5.65], "Zr101": [6.97, 10.15, 1.22], "Zr102": [7.13, 9.82, 5.18], "Zr103": [10.48, 7.59, 5.98], "Zr104": [9.57, 2.16, 8.51], "Zr105": [4.47, 0.68, 8.89], "Zr106": [0.96, 4.65, 7.22], "Zr107": [4.93, 2.12, 1.46], "Zr108": [10.36, 4.63, 3.93], "Zr109": [2.13, 4.92, 1.82], "Zr110": [9.77, 5.38, 10.95], "Co111": [1.62, 10.05, 4.62]}}, "gap_in_hse06_ev": 5.45, "gap_in_r2scan_ev": 4.21, "levels": [{"charges": "+4/+3", "above_valence_edge_in_hse06_ev": 0.51, "below_conduction_edge_in_hse06_ev": 4.93, "above_valence_edge_in_r2scan_ev": 0.15}, {"charges": "+3/+2", "above_valence_edge_in_hse06_ev": 1.74, "below_conduction_edge_in_hse06_ev": 3.71, "above_valence_edge_in_r2scan_ev": 1.43}, {"charges": "+2/+1", "above_valence_edge_in_hse06_ev": 3.85, "below_conduction_edge_in_hse06_ev": 1.6, "above_valence_edge_in_r2scan_ev": 2.67}, {"charges": "+1/0", "above_valence_edge_in_hse06_ev": 4.63, "below_conduction_edge_in_hse06_ev": 0.82, "above_valence_edge_in_r2scan_ev": 3.52}], "vertical_levels": [{"from_charge": "+4", "to_charge": "+3", "above_valence_edge_in_hse06_ev": 1.43, "below_conduction_edge_in_hse06_ev": 4.02}, {"from_charge": "+3", "to_charge": "+4", "above_valence_edge_in_hse06_ev": -0.33, "below_conduction_edge_in_hse06_ev": 5.77, "notes_on_hse06": ["Here it lies within the valence band."]}, {"from_charge": "+3", "to_charge": "+2", "above_valence_edge_in_hse06_ev": 4.07, "below_conduction_edge_in_hse06_ev": 1.37}, {"from_charge": "+2", "to_charge": "+3", "above_valence_edge_in_hse06_ev": 0.01, "below_conduction_edge_in_hse06_ev": 5.44}, {"from_charge": "+2", "to_charge": "+1", "above_valence_edge_in_hse06_ev": 4.79, "below_conduction_edge_in_hse06_ev": 0.66}, {"from_charge": "+1", "to_charge": "+2", "above_valence_edge_in_hse06_ev": 1.67, "below_conduction_edge_in_hse06_ev": 3.78}, {"from_charge": "0", "to_charge": "+1", "above_valence_edge_in_hse06_ev": 3.34, "below_conduction_edge_in_hse06_ev": 2.11}], "u_by_charge_in_hse06_ev": {"+3": 1.23, "+2": 2.11, "+1": 0.78}, "states_in_hse06": [{"charge": "+4", "unpaired_electrons": 1, "carriers": "on or beside the defect", "lowest_of_the_charges_tried_at_fermi_levels": "below 0.51 eV", "formation_energy_in_r2scan_ev": -4.84, "correction_included_in_hse06_ev": 2.31, "bonds_of_the_added_Co": "O at 1.78, O at 1.84, O at 1.85, O at 1.87, O at 1.91, O at 2.06 Å", "atoms_with_most_spin": [{"atom": "Co111", "spin": 0.98}], "other_minima": [{"uncorrected_energy_over_this_in_hse06_ev": 0.88, "unpaired_electrons": 5}], "unpaired_electrons_tried_in_either_method": [1, 3, 5], "starts": {"HSE06": 2, "r²SCAN": 24}, "largest_force_ev_per_angstrom": 0.021, "relaxed_positions_of_atoms_that_moved_over_0.15_angstrom": {"Al2": [6.08, 5.27, 1.45], "Al3": [6.26, 8.56, 7.74], "Al5": [7.47, 2.74, -0.09], "Al6": [3.17, 8.29, 7.72], "Al7": [8.7, 9.4, 8.33], "Al8": [7.51, 7.18, 10.39], "Al10": [4.16, 9.72, 2.04], "Al11": [1.45, 2.47, 10.06], "Al12": [5.47, 6.91, 3.43], "Al13": [10.42, 10.53, 10.62], "Al15": [10.41, 1.88, 5.4], "Al16": [9.93, 10.23, 3.31], "Al17": [2.37, 9.42, 0.02], "Al18": [3.69, 8.92, 4.82], "Al20": [1.62, 11.14, 7.76], "O21": [8.75, 6.72, 11.63], "O22": [10.37, 9.36, 5.09], "O24": [2.95, -0.05, 4.69], "O25": [10.16, 8.54, 7.95], "O26": [4.63, 5.68, 2.35], "O28": [6.28, 1.18, -0.13], "O29": [7.76, 2.01, 1.78], "O30": [6.27, 7.12, 6.82], "O31": [5.8, 0.12, 2.29], "O32": [6.04, 6.53, 0.19], "O33": [1.99, 3.74, 8.71], "O35": [9.4, 4.09, 2.24], "O36": [1.83, 9.44, 6.98], "O37": [4.27, 9.18, 0.33], "O38": [6.7, 1.28, 4.86], "O39": [6.86, 7.89, 4.3], "O40": [4.42, 8.38, 3.28], "O41": [0.9, 3.79, 0.59], "O42": [9.58, 10.84, 1.5], "O44": [4.69, 9.32, 8.14], "O45": [0.87, 0.91, 6.09], "O47": [4.09, 6.79, 8.42], "O48": [0.76, 3.09, 3.17], "O49": [7.5, 2.92, 8.68], "O50": [1.84, 8.22, 4.41], "O51": [11.04, 3.52, 5.54], "O52": [9.16, 1.61, 6.57], "O54": [0.52, 1.64, 8.68], "O56": [3.55, 5.06, 0.03], "O57": [2.47, 0.14, 9.36], "O58": [0.13, 6.39, 10.16], "O60": [7.39, 8.59, 1.09], "O61": [11.67, 0.17, 3.46], "O62": [11.58, 1.28, 11.12], "O63": [7.01, 6.05, 2.78], "O67": [2.31, 9.44, 1.83], "O68": [2.52, 6.98, 1.23], "O70": [3.54, 2.32, 10.24], "O71": [9.13, 2.96, 10.48], "O72": [9.16, 0.17, 9.37], "O74": [3.54, 7.59, 6.04], "O75": [7.43, 8.4, 9.09], "O77": [5.22, 3.31, 5.88], "O78": [3.28, 1.25, 7.38], "O80": [0.43, 5.89, 2.4], "O82": [10.26, 8.59, 2.53], "O83": [5.78, 3.21, 3.14], "O84": [8.17, 9.84, 3.32], "O85": [5.1, 9.84, 5.51], "O87": [7.59, 9.56, 6.93], "O89": [0.61, 6.04, 5.4], "O90": [3.6, 0.85, 2.02], "Zr92": [4.07, 7.02, -0.13], "Zr93": [8.41, 7.7, 2.71], "Zr94": [4.86, 5.65, 6.97], "Zr95": [7.65, 2.64, 3.75], "Zr96": [2.23, 1.6, 3.23], "Zr97": [1.18, 7.93, 2.45], "Zr98": [10.24, 2.32, 1.69], "Zr100": [4.55, 1.32, 5.83], "Zr101": [7.4, 10.53, 1.29], "Zr102": [7.0, 9.9, 5.03], "Zr103": [10.41, 7.53, 6.11], "Zr104": [9.43, 2.16, 8.38], "Zr105": [4.47, 0.6, 9.01], "Zr108": [10.46, 4.73, 3.88], "Zr109": [2.28, 5.0, 1.72], "Zr110": [9.85, 5.18, 10.86], "Co111": [1.21, 9.99, 5.26]}}, {"charge": "+3", "unpaired_electrons": 0, "carriers": "on or beside the defect", "lowest_of_the_charges_tried_at_fermi_levels": "above 0.51 eV and below 1.74 eV", "formation_energy_in_r2scan_ev": -4.69, "correction_included_in_hse06_ev": 1.37, "bonds_of_the_added_Co": "O at 1.83, O at 1.88, O at 1.91, O at 1.94, O at 1.97, O at 2.07 Å", "unpaired_electrons_tried_in_either_method": [0, 2, 4], "starts": {"HSE06": 1, "r²SCAN": 14}, "largest_force_ev_per_angstrom": 0.017, "relaxed_positions_of_atoms_that_moved_over_0.15_angstrom": {"Al2": [6.08, 5.27, 1.44], "Al3": [6.25, 8.57, 7.73], "Al4": [2.34, 6.47, 5.19], "Al5": [7.47, 2.73, -0.08], "Al6": [3.14, 8.29, 7.7], "Al7": [8.69, 9.39, 8.33], "Al8": [7.5, 7.17, 10.39], "Al10": [4.16, 9.72, 2.03], "Al11": [1.46, 2.46, 10.03], "Al12": [5.47, 6.9, 3.43], "Al13": [10.41, 10.53, 10.62], "Al15": [10.43, 1.87, 5.41], "Al16": [9.93, 10.2, 3.34], "Al17": [2.37, 9.44, 0.01], "Al18": [3.7, 8.93, 4.82], "Al20": [1.61, 11.13, 7.7], "O21": [8.74, 6.69, 11.62], "O22": [10.27, 9.35, 5.08], "O24": [3.03, -0.02, 4.68], "O25": [10.15, 8.53, 7.96], "O26": [4.63, 5.68, 2.35], "O28": [6.28, 1.18, -0.13], "O29": [7.76, 2.01, 1.78], "O30": [6.27, 7.11, 6.82], "O31": [5.79, 0.13, 2.28], "O32": [6.03, 6.53, 0.18], "O33": [1.99, 3.75, 8.69], "O35": [9.42, 4.08, 2.23], "O36": [1.83, 9.41, 6.99], "O37": [4.28, 9.19, 0.32], "O38": [6.7, 1.26, 4.85], "O39": [6.88, 7.88, 4.31], "O40": [4.45, 8.39, 3.27], "O41": [0.91, 3.79, 0.58], "O42": [9.57, 10.83, 1.49], "O44": [4.67, 9.31, 8.15], "O45": [0.87, 0.93, 6.06], "O47": [4.06, 6.78, 8.41], "O48": [0.78, 3.07, 3.17], "O49": [7.5, 2.91, 8.69], "O50": [1.86, 8.19, 4.36], "O51": [11.03, 3.55, 5.54], "O52": [9.14, 1.67, 6.56], "O54": [0.52, 1.65, 8.65], "O56": [3.56, 5.06, 0.03], "O57": [2.45, 0.15, 9.34], "O58": [0.12, 6.4, 10.16], "O60": [7.39, 8.59, 1.08], "O61": [11.68, 0.13, 3.38], "O62": [11.56, 1.27, 11.08], "O63": [7.0, 6.05, 2.77], "O67": [2.32, 9.42, 1.8], "O68": [2.53, 6.96, 1.23], "O70": [3.54, 2.33, 10.23], "O71": [9.14, 2.96, 10.49], "O72": [9.15, 0.17, 9.36], "O74": [3.54, 7.59, 6.03], "O75": [7.41, 8.4, 9.08], "O77": [5.24, 3.3, 5.87], "O78": [3.29, 1.25, 7.38], "O80": [0.44, 5.88, 2.4], "O82": [10.25, 8.58, 2.51], "O83": [5.79, 3.2, 3.14], "O84": [8.15, 9.84, 3.3], "O85": [5.14, 9.8, 5.54], "O87": [7.59, 9.57, 6.94], "O89": [0.62, 6.06, 5.39], "O90": [3.58, 0.85, 2.01], "Zr92": [4.06, 7.02, -0.14], "Zr93": [8.41, 7.7, 2.7], "Zr94": [4.85, 5.65, 6.96], "Zr95": [7.66, 2.62, 3.76], "Zr96": [2.23, 1.57, 3.28], "Zr97": [1.18, 7.94, 2.43], "Zr98": [10.25, 2.3, 1.71], "Zr100": [4.55, 1.29, 5.82], "Zr101": [7.4, 10.52, 1.29], "Zr102": [7.04, 9.89, 5.04], "Zr104": [9.44, 2.17, 8.37], "Zr108": [10.46, 4.74, 3.88], "Zr109": [2.29, 4.98, 1.72], "Zr110": [9.85, 5.16, 10.86], "Co111": [1.22, 9.96, 5.2]}}, {"charge": "+2", "unpaired_electrons": 3, "carriers": "on or beside the defect", "lowest_of_the_charges_tried_at_fermi_levels": "above 1.74 eV and below 3.85 eV", "formation_energy_in_r2scan_ev": -3.26, "correction_included_in_hse06_ev": 0.78, "bonds_of_the_added_Co": "O at 1.97, O at 2.07, O at 2.11, O at 2.11, O at 2.19, O at 2.22 Å", "atoms_with_most_spin": [{"atom": "Co111", "spin": 2.7}], "other_minima": [{"uncorrected_energy_over_this_in_hse06_ev": 0.14, "unpaired_electrons": 3}, {"uncorrected_energy_over_this_in_hse06_ev": 0.43, "unpaired_electrons": 3}], "unpaired_electrons_tried_in_either_method": [1, 3], "starts": {"HSE06": 3, "r²SCAN": 12}, "largest_force_ev_per_angstrom": 0.023, "relaxed_positions_of_atoms_that_moved_over_0.15_angstrom": {"Al8": [7.34, 7.23, 10.65], "Al12": [5.46, 6.97, 3.51], "O21": [8.85, 7.01, 11.73], "O24": [3.14, -0.17, 4.11], "O26": [4.59, 5.76, 2.43], "O50": [1.37, 8.0, 4.89], "O58": [-0.03, 6.69, 10.35], "O60": [6.91, 8.3, 1.61], "O67": [1.96, 9.21, 2.01], "O69": [2.61, 5.41, 3.89], "Zr96": [2.22, 1.65, 3.31], "Zr97": [0.54, 7.72, 1.61], "Zr110": [9.69, 5.19, 10.96], "Co111": [1.14, 9.66, 3.86]}}, {"charge": "+1", "unpaired_electrons": 2, "carriers": "on or beside the defect", "lowest_of_the_charges_tried_at_fermi_levels": "above 3.85 eV and below 4.63 eV", "formation_energy_in_r2scan_ev": -0.6, "correction_included_in_hse06_ev": 0.31, "bonds_of_the_added_Co": "O at 1.99, O at 2.10, O at 2.15, O at 2.24, Zr at 2.65 Å", "atoms_with_most_spin": [{"atom": "Co111", "spin": 1.98}], "unpaired_electrons_tried_in_either_method": [0, 2, 4], "starts": {"HSE06": 2, "r²SCAN": 16}, "largest_force_ev_per_angstrom": 0.024, "relaxed_positions_of_atoms_that_moved_over_0.15_angstrom": {"Al14": [8.35, 4.92, 8.04], "O23": [6.88, 4.79, 6.98], "O25": [10.27, 8.65, 7.9], "O27": [8.83, 6.19, 6.82], "O36": [2.24, 9.45, 6.76], "O40": [4.34, 8.42, 3.51], "O49": [7.56, 3.02, 8.56], "O50": [1.87, 8.04, 4.48], "O55": [0.75, 6.62, 7.78], "O58": [-0.01, 6.55, 10.27], "Zr97": [1.14, 7.87, 2.6], "Zr103": [10.27, 7.39, 6.24], "Co111": [0.5, 9.38, 5.0]}}, {"charge": "0", "unpaired_electrons": 1, "carriers": "on or beside the defect", "lowest_of_the_charges_tried_at_fermi_levels": "above 4.63 eV", "formation_energy_in_r2scan_ev": 2.92, "bonds_of_the_added_Co": "O at 2.09, O at 2.11, O at 2.12, O at 2.25, Zr at 2.38 Å", "atoms_with_most_spin": [{"atom": "Co111", "spin": 1.44}, {"atom": "Zr103", "spin": -0.3, "from_the_added_atom_angstrom": 2.4, "bonds": "O at 2.04, O at 2.10, O at 2.15, O at 2.16, O at 2.23, O at 2.35, Co at 2.38 Å"}], "other_minima": [{"uncorrected_energy_over_this_in_hse06_ev": -0.03, "unpaired_electrons": 3, "carriers": "some trapped elsewhere in the film"}], "unpaired_electrons_tried_in_either_method": [1, 3], "starts": {"HSE06": 4, "r²SCAN": 16}, "largest_force_ev_per_angstrom": 0.039, "relaxed_positions_of_atoms_that_moved_over_0.15_angstrom": {"Al8": [7.29, 7.22, 10.61], "Al12": [5.49, 6.99, 3.46], "Al14": [8.4, 5.16, 8.04], "O26": [4.6, 5.77, 2.39], "O27": [8.84, 6.34, 6.78], "O40": [4.41, 8.38, 3.49], "O50": [1.98, 8.08, 4.5], "O60": [6.88, 8.33, 1.62], "Zr101": [7.09, 10.24, 1.11], "Zr103": [10.38, 7.51, 6.13], "Co111": [0.3, 9.26, 4.85]}}]}